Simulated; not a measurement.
{"formula": "C8H7N3O4", "space_group": "P-1", "property": "effective masses", "method": {"name": "r²SCAN+rVV10 without spin–orbit coupling or phonons, as the bare bands' conductivity masses, averaged over each edge's carriers at 300 K", "program": "The DFT code and BoltzTraP2 26.3.1"}, "notes": ["A carrier's mass is the harmonic mean over directions.", "The distance to the next band is the least at one k-point, among the states within 0.1 eV of the edge.", "Values are capped at 50 mₑ. A heavier mass is only rough, and the interpolation's noise can make it far too light.", "Coordinates of k are in the reciprocal axes of the conventional cell.", "The remaining notes are on the crystal's structure and ground state.", "In a crystal of molecules, the gap in r²SCAN+rVV10 was typically 35 to 45% narrower than by G₀W₀ in our tests."], "values": {"electron_mass_mₑ": 5.7, "electron_masses_by_direction_mₑ": {"at 11° from the normal to the bc plane": 3.2, "at 25° from [110]": 6.0, "at 16° from [01−1]": 21}, "electron_density_of_states_mass_mₑ": 6.5, "effective_density_of_conduction_states_at_300_K_per_cm3": 4.1e+20, "conduction_bottom_at": "zone-boundary point k = (0.5, 0.5, 0)", "distance_to_the_next_conduction_band_eV": 0.02, "hole_mass_mₑ": 10, "hole_masses_by_direction_mₑ": {"at 23° from [10−1]": 4.0, "at 17° from [1−11]": 24, "at 13° from [111]": "over 50"}, "hole_density_of_states_mass_mₑ": 13, "effective_density_of_valence_states_at_300_K_per_cm3": 1.1e+21, "valence_top_at": "zone-boundary point k = (0, 0, 0.5)", "distance_to_the_next_valence_band_eV": 0.23}, "structure": {"cell": {"a": 5.258, "b": 8.013, "c": 9.974, "alpha": 90.3, "beta": 81.85, "gamma": 77.85}, "sites": [["C", "2i", 0.0085, 0.1552, 0.3231], ["C", "2i", 0.0503, 0.6542, 0.3059], ["C", "2i", 0.173, 0.7076, 0.1775], ["C", "2i", 0.2272, 0.237, 0.1187], ["C", "2i", 0.2749, 0.5265, 0.3222], ["C", "2i", 0.4175, 0.5738, 0.1946], ["C", "2i", 0.4348, 0.0213, 0.25], ["C", "2i", 0.4518, 0.123, 0.1372], ["H", "2i", 0.1557, 0.6583, 0.8066], ["H", "2i", 0.2059, 0.8954, 0.5024], ["H", "2i", 0.2121, 0.3554, 0.5381], ["H", "2i", 0.2123, 0.3203, 0.0335], ["H", "2i", 0.3682, 0.7283, 0.5962], ["H", "2i", 0.3698, 0.8888, 0.9345], ["H", "2i", 0.3984, 0.0774, 0.7329], ["O", "2i", 0.1018, 0.8143, 0.0957], ["O", "2i", 0.1817, 0.2912, 0.6252], ["O", "2i", 0.3347, 0.4135, 0.4064], ["O", "2i", 0.3592, 0.4787, 0.8668], ["N", "2i", 0.0087, 0.2504, 0.2101], ["N", "2i", 0.2038, 0.8192, 0.5848], ["N", "2i", 0.2215, 0.0361, 0.3414]], "relaxed_in": "r²SCAN+rVV10", "starting_structure": "a measured one from the Crystallography Open Database"}, "ground_state": {"method": "r²SCAN+rVV10", "program": "dft", "energy_above_hull_meV_per_atom": 257, "magnetic_order": "none"}, "notes_on_the_results": {"notes": ["Holes, whose edge lies at the zone-boundary point k = (0, 0, 0.5): 4.01 mₑ at 23° from [10−1], 23.9 at 17° from [1−11] and 340 at 13° from [111], with a harmonic mean of 10.2. Their density-of-states mass, with all bands and valleys, is 12.7 mₑ. At the edge's own wavevector, the next band lies 0.37 eV lower. Among the states within 0.1 eV of the edge, that vertical distance falls to about 0.23 eV.", "The remaining notes are on the crystal's structure and ground state.", "Its volume ends 6% smaller than in the measured structure from which it began. The calculation leaves out thermal and zero-point expansion."], "on_the_method": {"known_error": "We have no test on crystals of molecules or on bands as narrow as its electrons' and holes', whose masses depend strongly on the functional, and whose real carriers often hop as small polarons."}}, "run_times": {"this_property": ["r²SCAN+rVV10 single point with band energies, 6 runs (44 atoms, 24 k-points): from 11 s (bands at 32 k-points) to 27 s (bands at 320 k-points) on 16 vCPUs, summing to 2.1 min.", "BoltzTraP2, band interpolation and Boltzmann transport (44 atoms, 5 bands, 372 irreducible k-points): 6 s on 4 vCPUs (AMD EPYC).", "Together these used 35 vCPU-minutes."]}}